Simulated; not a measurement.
{"subject": "Diffusion of S in place of Si, with one Si vacancy, along the coincidence interface of tetragonal MoSi2(110) with Si-terminated 3C-SiC(111)", "series": ["Vacancies, alone or with a guest, diffusing along the coincidence interface of tetragonal MoSi2(110) with Si-terminated 3C-SiC(111), in which the moving element changes", "Diffusion of S in place of Si, with one Si vacancy, along interfaces of MoSi2 (C11b), in which the liner or cap changes"], "method": "Plane-wave PAW r²SCAN, at a cutoff of 450 eV, with no spin–orbit coupling, zero-point energy, tunnelling or entropy. The periodic cell has 144 sites and one defect, 9.0 Å from its images. Its size is fixed, as are the atoms at its second interface, 13.5 Å away through the MoSi2 and 10.5 Å on the other side. The perfect crystal's cell has 81 sites, and meshes that are about as dense. The perfect crystal's lowest form was also relaxed in r²SCAN in a cell of 432 sites. That changes its lowest energy by -0.21 eV in r²SCAN, -0.15 eV in PBEsol and -0.17 eV in RPBE, and the segregation energies count from there. The perfect crystal's barriers are still the smaller cell's. A learned potential proposed the defect's forms and the hops between them, some of several atoms at once, from 4.5 Å into the MoSi2, where heights are negative, to 1.0 Å beyond the interface. Any Si site of the SiC in that zone counted as the wire's do. The guest wasn't tried on the other sites of the SiC or inside that, where it may lie lower. An optimiser of ours then relaxed on r²SCAN's forces the forms that might be lowest, and the forms and saddles of the lowest routes, aiming at 0.03 eV/Å, on 6 k-points and with a Gaussian smearing of 0.25 eV. Those runs had no spin. It passed by those of the host's hops that the potential, corrected by the case's DFT results, put about 0.3 eV or more under their route's top. Hops in which atoms pass from site to site in a ring round the cell, or that take an antisite about half its width from the rest of the defect, were left out. Each relaxed hop was traced from end to end, in steps that move no atom by more than about 1 Å, so a short one may have no points but its ends and its top. No frequencies were calculated. Each energy is a single point on 35 k-points, with a search for lower electronic states, extrapolated from a smearing of 0.15 eV. There the program solves a few k-points and interpolates to the rest, and the search's trials take a coarser mesh. The other methods are such single points on r²SCAN's deciding structures, on 35 k-points, scaled to their own volume of MoSi2: PBEsol (390 eV, lengths × 0.9978) and RPBE (390 eV, lengths × 1.0101). Lengths, charges and moments are r²SCAN's. A route is a chain of hops that carries S on without end, at least partly along the named direction, and its migration barrier is its highest point over that defect's lowest form. A guest and its vacancy or extra atom travel together, within about half the cell's width, so routes on which they part are left out. Of the host's atoms only Si was sent from site to site, so forms and routes with antisites weren't sought, though any that turned up count. They could raise or lower the barrier. Each migration barrier counts from the lowest state in its own cell, so where the interface binds the mover it can have a higher one than the crystal and still carry more.", "known_errors": "In random cases without a gap, a second search, twice as hard and on another potential, changed the easiest direction's value by 0.03 eV on average (2% of the mean value), and by over 0.1 eV in 4 of 32, and the other direction's by 0.02 eV on average (1% of the mean value), and by over 0.1 eV in 3 of 32. In tests, mostly of metals' grain boundaries, a new search in a cell of about twice the area changed the easiest direction's value by 0.15 eV on average (8% of the mean value), and by over 0.1 eV in 7 of 12, and the other direction's by 0.13 eV on average (6% of the mean value), and by over 0.1 eV in 3 of 11. One ordered boundary or interface at 0 K isn't a real one, which is more disordered and has many routes. In MoSi2 and WSi2 a defect's energy can converge slowly with the cell's size. So a weak binding's sign may differ at a lower coverage. ", "lab_check": "This sort missed its lab check, of activation energies along wires' interfaces. Differences between liners or caps were off by 0.39 eV, or 128% of their measured size. Real liners and caps are often amorphous, and ours are crystals.", "clean_interface": {"method": "r²SCAN", "surface_cells_of_wire_and_partner": [4, 9], "angle_between_their_shortest_lattice_vectors_deg": 0.1, "wire_strain_percent": 0, "partner_principal_strains_percent": [-2.0, -2.3], "wire_thickness_A": 13.5, "partner_thickness_A": 10.5, "wire_atoms_in_a_full_layer": 12, "wire_atoms_added_at_the_interface": 0, "wires_outer_layers": [{"atoms": 12, "spacing_from_the_partners_first_layer_A": 2.42}], "pairs_across_the_interface": {"Mo-C": {"shortest_A": 3.04}, "Mo-Si": {"shortest_A": 2.52, "within_3.18_A": {"pairs_per_nm2": 9.9, "mean_A": 2.78}}, "Si-C": {"shortest_A": 3.09}, "Si-Si": {"shortest_A": 2.34, "within_2.66_A": {"pairs_per_nm2": 2.8, "mean_A": 2.4}}}, "work_of_separation_J_m2": 3.28, "work_of_parting_one_layer_within_the_wire_J_m2": 4.05, "found_by": "learned potentials' searches over translations and the number of the wire's formula units, with the lowest forms relaxed in r²SCAN. The orientation and termination were chosen, and the interface was kept sharp."}, "doubts": ["Some of these results are doubtful; see the notes after them."], "in_the_perfect_crystal": [{"defect": "S in place of Si, with one Si vacancy", "searched": {"PET-MAD": {"starts": 42, "forms": 12, "paths": 19}, "r²SCAN": {"forms": 3, "paths": 2, "further_tops_looked_at": 1}}, "forms": [{"form": "A", "S": {"neighbours_A": {"Mo": [2.46, 2.46, 2.47, 2.47]}, "next_atom_beyond_those_A": 2.86, "Voronoi_volume_A3": 15.5, "from_the_nearest_Si_site_A": 0.34, "Bader_charge_e": -0.9}, "emptiest_Si_site_before_it_was_emptied": {"neighbours_A": {"Si": [2.58, 2.63, 2.63, 2.63, 2.63, 3.2, 3.2, 3.2, 3.2], "Mo": [2.6, 2.6, 2.6, 2.6, 2.62]}, "next_atom_beyond_those_A": 4.11, "Voronoi_volume_A3": 13.4}, "nearest_atom_to_that_site_now_A": 2.23, "S_to_that_A": 2.23, "over_the_lowest_form_eV": {"r²SCAN": 0.0}}, {"form": "B", "S": {"neighbours_A": {"Mo": [2.45, 2.56, 2.56, 2.63, 2.71], "Si": [2.66, 2.67, 2.67, 2.82, 3.07, 3.07]}, "next_atom_beyond_those_A": 3.33, "Voronoi_volume_A3": 15.0, "from_the_nearest_Si_site_A": 0.15, "Bader_charge_e": -0.87}, "emptiest_Si_site_before_it_was_emptied": {"neighbours_A": {"Si": [2.58, 2.63, 2.63, 2.63, 2.63, 3.2, 3.2, 3.2, 3.2], "Mo": [2.6, 2.6, 2.6, 2.6, 2.62]}, "next_atom_beyond_those_A": 4.11, "Voronoi_volume_A3": 13.4}, "nearest_atom_to_that_site_now_A": 2.43, "S_to_that_A": 2.5, "over_the_lowest_form_eV": {"r²SCAN": 0.4}}, {"form": "C", "S": {"neighbours_A": {"Mo": [2.51, 2.51, 2.55, 2.55, 2.68], "Si": [2.6, 2.69, 2.69, 2.76, 2.76]}, "next_atom_beyond_those_A": 3.22, "Voronoi_volume_A3": 13.7, "from_the_nearest_Si_site_A": 0.09, "Bader_charge_e": -0.92}, "emptiest_Si_site_before_it_was_emptied": {"neighbours_A": {"Si": [2.58, 2.63, 2.63, 2.63, 2.63, 3.2, 3.2, 3.2, 3.2], "Mo": [2.6, 2.6, 2.6, 2.6, 2.62]}, "next_atom_beyond_those_A": 4.11, "Voronoi_volume_A3": 13.4}, "nearest_atom_to_that_site_now_A": 2.45, "S_to_that_A": 3.15, "over_the_lowest_form_eV": {"r²SCAN": 0.49}}], "main_hops": [{"hop": 1, "between_forms": ["B", "B"], "atoms_that_move_A": [["S", 2.37]], "S_at_the_top": {"neighbours_A": {"Mo": [2.32, 2.37, 2.62], "Si": [2.38, 2.49]}, "next_atom_beyond_those_A": 2.94, "Voronoi_volume_A3": 16.4, "Bader_charge_e": -0.92}, "top_over_its_two_ends_eV": {"r²SCAN": [0.71, 0.71]}, "top_over_the_lowest_form_eV": {"r²SCAN": 1.1}}, {"hop": 2, "between_forms": ["B", "C"], "atoms_that_move_A": [["Si", 2.46]], "Si_at_the_top": {"neighbours_A": {"Si": [2.36, 2.39], "Mo": [2.38, 2.39]}, "next_atom_beyond_those_A": 2.88, "Voronoi_volume_A3": 16.5, "Bader_charge_e": 0.03}, "top_over_its_two_ends_eV": {"r²SCAN": [0.75, 0.66]}, "top_over_the_lowest_form_eV": {"r²SCAN": 1.15}}], "lowest_route_in_any_direction": {"hops_in_a_repeat": 10, "repeat_A": 4.53, "highest_hop": 2, "migration_barrier_eV": {"r²SCAN": 1.15, "PBEsol": 1.12, "RPBE": 1.05}}}], "at_the_interface": [{"defect": "S in place of Si, with one Si vacancy", "searched": {"PET-MAD": {"starts": 272, "forms": 238, "paths": 285}, "r²SCAN": {"forms": 32, "paths": 20, "further_tops_looked_at": 2}}, "forms": [{"form": "A", "S": {"height_A": -0.94, "neighbours_A": {"Si": [2.26], "Mo": [2.36, 2.36, 2.56]}, "next_atom_beyond_those_A": 3.21, "Voronoi_volume_A3": 18.4, "from_the_nearest_Si_site_A": 1.26, "Bader_charge_e": -1.19}, "emptiest_Si_site_before_it_was_emptied": {"height_A": -1.27, "neighbours_A": {"Si": [2.52, 2.56, 2.57, 2.62, 2.87, 2.93, 3.14, 3.18], "Mo": [2.58, 2.61, 2.63, 2.63], "C": [3.15]}, "next_atom_beyond_those_A": 3.47, "Voronoi_volume_A3": 14.1}, "nearest_atom_to_that_site_now_A": 1.37, "S_to_that_A": 1.37, "over_the_lowest_form_eV": {"r²SCAN": 0.0}}, {"form": "B", "S": {"height_A": -0.78, "neighbours_A": {"Si": [2.15, 2.83, 2.84], "Mo": [2.55, 2.57, 2.63]}, "next_atom_beyond_those_A": 2.94, "Voronoi_volume_A3": 16.7, "from_the_nearest_Si_site_A": 0.28, "Bader_charge_e": -1.16}, "emptiest_Si_site_before_it_was_emptied": {"height_A": -1.15, "neighbours_A": {"Si": [2.57, 2.62, 2.63, 2.67, 2.7, 2.93], "Mo": [2.57, 2.62, 2.65, 2.65]}, "next_atom_beyond_those_A": 3.21, "Voronoi_volume_A3": 14.2}, "nearest_atom_to_that_site_now_A": 2.39, "S_to_that_A": 2.71, "over_the_lowest_form_eV": {"r²SCAN": 0.92}}, {"form": "C", "S": {"height_A": -1.28, "neighbours_A": {"Mo": [2.46, 2.47, 2.51, 2.59], "Si": [2.61, 2.63, 2.76, 2.77, 2.78]}, "next_atom_beyond_those_A": 3.16, "Voronoi_volume_A3": 14.3, "from_the_nearest_Si_site_A": 0.2, "Bader_charge_e": -0.86}, "emptiest_Si_site_before_it_was_emptied": {"height_A": -1.27, "neighbours_A": {"Si": [2.52, 2.56, 2.57, 2.62, 2.87, 2.93, 3.14, 3.18], "Mo": [2.58, 2.61, 2.63, 2.63], "C": [3.15]}, "next_atom_beyond_those_A": 3.47, "Voronoi_volume_A3": 14.1}, "nearest_atom_to_that_site_now_A": 2.32, "S_to_that_A": 4.35, "over_the_lowest_form_eV": {"r²SCAN": 1.43}}, {"form": "D", "S": {"height_A": -1.33, "neighbours_A": {"Mo": [2.47, 2.51, 2.52, 2.58], "Si": [2.58, 2.61, 2.72, 2.86, 2.95, 3.0]}, "next_atom_beyond_those_A": 3.12, "Voronoi_volume_A3": 14.4, "from_the_nearest_Si_site_A": 0.06, "Bader_charge_e": -0.9}, "emptiest_Si_site_before_it_was_emptied": {"height_A": -1.15, "neighbours_A": {"Si": [2.57, 2.62, 2.63, 2.67, 2.7, 2.93], "Mo": [2.57, 2.62, 2.65, 2.65]}, "next_atom_beyond_those_A": 3.21, "Voronoi_volume_A3": 14.2}, "nearest_atom_to_that_site_now_A": 2.33, "S_to_that_A": 4.5, "over_the_lowest_form_eV": {"r²SCAN": 1.68}}, {"form": "E", "S": {"height_A": -1.32, "neighbours_A": {"Mo": [2.46, 2.56, 2.58, 2.66], "Si": [2.55, 2.63, 2.73, 2.91, 3.06, 3.15, 3.18, 3.21], "C": [3.13]}, "next_atom_beyond_those_A": 3.98, "Voronoi_volume_A3": 15.5, "from_the_nearest_Si_site_A": 0.27, "Bader_charge_e": -0.94}, "emptiest_Si_site_before_it_was_emptied": {"height_A": -1.04, "neighbours_A": {"Si": [2.34, 2.62, 2.66, 2.67, 2.7], "Mo": [2.61, 2.62, 2.69, 2.71]}, "next_atom_beyond_those_A": 3.28, "Voronoi_volume_A3": 14.3}, "nearest_atom_to_that_site_now_A": 2.24, "S_to_that_A": 2.4, "over_the_lowest_form_eV": {"r²SCAN": 1.89}}], "main_hops": [{"hop": 1, "between_forms": ["D", "E"], "atoms_that_move_A": [["Si", 2.48]], "Si_at_the_top": {"height_A": -1.41, "neighbours_A": {"Mo": [2.39, 2.4], "Si": [2.43, 2.48]}, "next_atom_beyond_those_A": 2.97, "Voronoi_volume_A3": 17.2, "Bader_charge_e": 0.05}, "top_over_its_two_ends_eV": {"r²SCAN": [0.59, 0.38]}, "top_over_the_lowest_form_eV": {"r²SCAN": 2.27}}, {"hop": 2, "between_forms": ["B", "C"], "atoms_that_move_A": [["Si", 2.99], ["S", 2.82]], "S_at_the_top": {"height_A": -0.7, "neighbours_A": {"Si": [2.15], "Mo": [2.36, 2.49]}, "next_atom_beyond_those_A": 2.89, "Voronoi_volume_A3": 18.0, "Bader_charge_e": -1.17}, "top_over_its_two_ends_eV": {"r²SCAN": [1.41, 0.9]}, "top_over_the_lowest_form_eV": {"r²SCAN": 2.33}}], "lowest_route_along_[-111]": {"hops_in_a_repeat": 27, "repeat_A": {"[-111]": 4.54, "the normal to [-111]": 7.84}, "highest_hop": 2, "migration_barrier_eV": {"r²SCAN": 2.33, "PBEsol": 2.19, "RPBE": 2.05}}, "lowest_route_along_the_normal_to_[-111]": {"hops_in_a_repeat": 27, "repeat_A": {"[-111]": 4.54, "the normal to [-111]": 7.84}, "highest_hop": 2, "migration_barrier_eV": {"r²SCAN": 2.33, "PBEsol": 2.19, "RPBE": 2.05}}}], "result": {"in the perfect crystal": {"migration_barrier_eV": {"r²SCAN": 1.15, "PBEsol": 1.12, "RPBE": 1.05}}, "along [-111]": {"migration_barrier_eV": {"r²SCAN": 2.33, "PBEsol": 2.19, "RPBE": 2.05}}, "along the normal to [-111]": {"migration_barrier_eV": {"r²SCAN": 2.33, "PBEsol": 2.19, "RPBE": 2.05}}, "segregation_energy_eV_negative_if_bound": {"r²SCAN": -2.12, "PBEsol": -1.63, "RPBE": -1.8}, "easiest_top_over_the_lowest_state_in_the_perfect_crystal_eV": {"r²SCAN": 0.21, "RPBE": 0.25}, "easiest_direction_less_the_perfect_crystal_eV": {"r²SCAN": 1.18, "RPBE": 1.0}, "with_the_segregation_energy_counted": {"about": "That difference plus the segregation energy is the change in the activation energy of the flux that this defect carries, while it's dilute and in equilibrium with the perfect crystal. A strongly bound one soon fills its sites, and then gains less. Another defect may carry more.", "easiest_direction_less_the_perfect_crystal_eV": {"r²SCAN": -0.94, "RPBE": -0.79}}, "log10_rates": {"about": "The common logarithm of (kT/h) exp(−E/kT), per second, with that migration barrier as E. The prefactor is assumed, and entropies and correlation are left out, so it may be off by a few powers of ten. It's for a defect that is already there.", "at_100_C": {"easiest direction": {"r²SCAN": -18.6, "PBEsol": -16.7, "RPBE": -14.8, "spread": 3.8}, "perfect crystal": {"r²SCAN": -2.6, "PBEsol": -2.2, "RPBE": -1.3, "spread": 1.3}}, "at_400_C": {"easiest direction": {"r²SCAN": -4.3, "PBEsol": -3.2, "RPBE": -2.2, "spread": 2.1}, "perfect crystal": {"r²SCAN": 4.5, "PBEsol": 4.8, "RPBE": 5.3, "spread": 0.8}}}}, "structures": {"of": "S in place of Si, with one Si vacancy, at the interface, relaxed in r²SCAN", "cell_A": [[9.0347, 0.0, 0.0], [4.4959, 7.8367, 0.0], [-0.4958, 0.0552, 24.0466]], "interface_at_z_A": 12.02, "symbols": "Mo Mo Mo Mo C C C C C C C C C Si Si Si Si Si Si Si Si Si Si Si Si Si Si Si Si Si Mo Mo Mo Mo Mo Mo Mo Mo Mo Mo Mo Mo Mo Mo Mo Mo Mo Mo Mo Mo C C C C C C C C C C C C C C C C C C C C C C C C C C C Si Si Si Si Si Si Si Si Si Si Si Si Si Si Si Si Si Si Si Si Si Si Si Si Si Si Si Si Si Si Si Si Si Si Si Si Si Si Si Si Si Si Si Si Si Si Si Si Si Si Si Si Si Si Si Si Si Si Si Si Si Si Si Si Si S", "lowest_form_A": [[0.6, 0.37, 23.58], [5.13, 0.35, 23.55], [2.84, 4.3, 23.55], [7.38, 4.29, 23.73], [2.94, 1.72, 21.39], [5.98, 6.99, 21.56], [4.38, 4.33, 21.5], [9.02, 1.74, 21.56], [11.99, 6.96, 21.32], [10.52, 4.35, 21.49], [5.92, 1.68, 21.5], [8.99, 6.99, 21.49], [7.46, 4.34, 21.49], [2.88, 1.68, 23.28], [9.58, 2.96, 23.5], [7.33, 1.66, 23.64], [5.14, 2.99, 23.62], [5.07, 5.56, 23.64], [11.91, 6.91, 23.2], [9.64, 5.6, 23.67], [7.32, 6.86, 23.5], [4.45, 2.6, 20.82], [7.48, 7.83, 20.81], [5.95, 5.2, 20.93], [1.46, 2.62, 20.82], [4.48, 7.85, 20.84], [2.94, 5.21, 20.77], [7.46, 2.6, 20.94], [10.46, 7.82, 20.77], [8.96, 5.22, 20.91], [6.74, 6.17, 1.82], [11.27, 6.17, 1.81], [4.49, 2.24, 1.78], [9.02, 2.25, 1.81], [7.9, 4.19, 4.07], [3.38, 4.18, 4.05], [5.65, 0.27, 4.05], [1.13, 0.27, 4.05], [9.05, 2.21, 6.32], [4.53, 2.21, 6.29], [11.3, 6.13, 6.29], [6.78, 6.13, 6.31], [1.16, 0.23, 8.58], [5.69, 0.24, 8.52], [3.41, 4.15, 8.52], [7.95, 4.15, 8.6], [6.76, 6.01, 10.8], [11.38, 6.03, 10.75], [4.54, 2.23, 10.67], [9.22, 2.18, 10.89], [7.43, 4.39, 13.94], [5.94, 1.78, 13.88], [8.9, 7.0, 13.82], [4.43, 4.4, 13.82], [2.9, 1.76, 13.84], [5.88, 7.02, 13.95], [10.42, 4.38, 13.88], [8.91, 1.77, 13.95], [11.93, 7.0, 13.89], [7.42, 6.11, 16.43], [5.93, 3.51, 16.43], [4.42, 0.89, 16.38], [4.42, 6.11, 16.42], [2.92, 3.5, 16.37], [1.43, 0.9, 16.43], [10.43, 6.11, 16.39], [8.94, 3.51, 16.45], [7.44, 0.89, 16.44], [7.44, 7.83, 18.93], [5.92, 5.24, 19.0], [4.44, 2.61, 18.93], [4.45, 7.85, 18.94], [2.92, 5.22, 18.89], [1.43, 2.63, 18.94], [10.44, 7.84, 18.9], [8.96, 5.24, 18.98], [7.45, 2.6, 19.0], [9.01, 7.49, 1.74], [2.22, 0.93, 1.71], [4.5, 7.48, 1.72], [6.74, 0.91, 1.78], [6.76, 3.56, 1.83], [4.46, 4.86, 1.77], [2.25, 3.55, 1.74], [9.01, 4.86, 1.83], [10.17, 5.51, 4.04], [7.88, 6.8, 4.04], [5.65, 5.5, 4.04], [12.4, 6.8, 4.04], [7.92, 1.58, 4.04], [5.62, 2.87, 4.04], [3.39, 1.58, 4.03], [10.15, 2.87, 4.04], [2.28, 3.52, 6.31], [9.04, 4.82, 6.32], [6.8, 3.52, 6.31], [4.51, 4.82, 6.3], [4.53, 7.44, 6.31], [6.79, 0.9, 6.33], [9.05, 7.44, 6.33], [2.27, 0.9, 6.3], [3.42, 1.53, 8.55], [10.18, 2.82, 8.6], [7.94, 1.53, 8.65], [5.69, 2.84, 8.56], [5.68, 5.46, 8.57], [12.44, 6.76, 8.59], [10.2, 5.47, 8.6], [7.94, 6.77, 8.63], [2.36, 0.79, 10.79], [4.59, 7.34, 10.82], [6.84, 3.42, 10.84], [4.59, 4.76, 10.77], [2.34, 3.45, 10.81], [9.12, 4.71, 10.84], [8.9, 5.24, 13.22], [7.45, 2.68, 13.26], [10.42, 7.88, 13.33], [5.98, 5.31, 13.2], [4.41, 2.64, 13.15], [7.35, 7.84, 13.18], [2.88, 5.25, 13.18], [1.36, 2.63, 13.22], [4.4, 7.9, 13.28], [8.91, 6.98, 15.76], [7.44, 4.37, 15.81], [5.94, 1.77, 15.78], [5.91, 7.0, 15.81], [4.43, 4.38, 15.73], [2.91, 1.76, 15.73], [11.95, 6.99, 15.8], [10.44, 4.37, 15.77], [8.94, 1.77, 15.83], [4.44, 0.88, 18.28], [7.44, 6.09, 18.34], [5.94, 3.49, 18.34], [1.44, 0.89, 18.31], [4.43, 6.1, 18.31], [2.93, 3.49, 18.27], [7.46, 0.88, 18.32], [10.44, 6.1, 18.29], [8.94, 3.5, 18.35], [5.72, 0.22, 11.08]], "top_of_the_easiest_route_A": [[0.6, 0.37, 23.58], [5.13, 0.35, 23.55], [2.84, 4.3, 23.55], [7.38, 4.29, 23.73], [2.94, 1.72, 21.39], [5.98, 6.99, 21.56], [4.38, 4.33, 21.5], [9.02, 1.74, 21.56], [11.99, 6.96, 21.32], [10.52, 4.35, 21.49], [5.92, 1.68, 21.5], [8.99, 6.99, 21.49], [7.46, 4.34, 21.49], [2.88, 1.68, 23.28], [9.58, 2.96, 23.5], [7.33, 1.66, 23.64], [5.14, 2.99, 23.62], [5.07, 5.56, 23.64], [11.91, 6.91, 23.2], [9.64, 5.6, 23.67], [7.32, 6.86, 23.5], [4.45, 2.6, 20.82], [7.48, 7.83, 20.81], [5.95, 5.2, 20.93], [1.46, 2.62, 20.82], [4.48, 7.85, 20.84], [2.94, 5.21, 20.77], [7.46, 2.6, 20.94], [10.46, 7.82, 20.77], [8.96, 5.22, 20.91], [6.72, 6.1, 1.81], [11.25, 6.09, 1.81], [4.47, 2.17, 1.77], [8.99, 2.18, 1.81], [7.86, 4.04, 4.06], [3.34, 4.04, 4.03], [5.6, 0.13, 4.03], [1.09, 0.13, 4.04], [9.0, 1.99, 6.3], [4.48, 1.98, 6.28], [11.24, 5.92, 6.28], [6.72, 5.92, 6.27], [1.11, -0.07, 8.57], [5.61, -0.07, 8.54], [3.37, 3.87, 8.44], [7.84, 3.84, 8.51], [6.66, 5.67, 10.7], [11.32, 5.66, 10.73], [4.5, 1.83, 10.77], [8.93, 1.69, 10.79], [7.57, 4.58, 13.85], [6.06, 1.98, 13.92], [9.01, 7.22, 13.84], [4.54, 4.58, 13.84], [3.02, 1.98, 13.93], [6.01, 7.2, 13.92], [10.54, 4.62, 13.99], [9.06, 1.98, 13.94], [12.05, 7.21, 13.89], [7.51, 6.24, 16.42], [6.02, 3.65, 16.43], [4.51, 1.03, 16.41], [4.5, 6.24, 16.41], [3.01, 3.64, 16.42], [1.51, 1.02, 16.44], [10.51, 6.27, 16.42], [9.01, 3.64, 16.46], [7.53, 1.02, 16.44], [7.48, 7.9, 18.93], [5.96, 5.31, 19.0], [4.49, 2.69, 18.94], [4.49, 7.92, 18.95], [2.96, 5.3, 18.9], [1.46, 2.69, 18.94], [10.49, 7.92, 18.91], [9.0, 5.3, 18.99], [7.49, 2.67, 19.01], [8.99, 7.42, 1.73], [2.2, 0.86, 1.71], [4.48, 7.41, 1.7], [6.72, 0.84, 1.76], [6.74, 3.48, 1.82], [4.43, 4.79, 1.77], [2.23, 3.48, 1.73], [8.99, 4.79, 1.83], [10.13, 5.36, 4.02], [7.84, 6.65, 4.03], [5.6, 5.36, 4.01], [12.36, 6.65, 4.04], [7.88, 1.44, 4.02], [5.58, 2.72, 4.03], [3.35, 1.44, 4.01], [10.11, 2.73, 4.03], [2.22, 3.3, 6.28], [8.98, 4.6, 6.31], [6.74, 3.3, 6.31], [4.46, 4.6, 6.29], [4.47, 7.23, 6.3], [6.73, 0.68, 6.3], [8.99, 7.22, 6.28], [2.21, 0.69, 6.31], [3.34, 1.28, 8.62], [10.09, 2.55, 8.58], [7.87, 1.24, 8.59], [5.59, 2.54, 8.57], [5.58, 5.15, 8.53], [12.36, 6.45, 8.56], [10.13, 5.11, 8.58], [7.84, 6.46, 8.49], [9.01, 6.54, 10.59], [2.42, 0.31, 10.85], [4.49, 6.97, 10.84], [6.64, 0.46, 10.86], [6.81, 3.09, 10.78], [4.48, 4.32, 10.72], [9.07, 5.49, 13.26], [7.56, 2.83, 13.23], [10.54, 8.1, 13.24], [6.05, 5.48, 13.17], [4.54, 2.81, 13.2], [7.48, 8.11, 13.24], [3.0, 5.46, 13.21], [1.53, 2.9, 13.41], [4.53, 8.08, 13.24], [9.01, 7.14, 15.77], [7.53, 4.51, 15.78], [6.04, 1.91, 15.8], [6.0, 7.13, 15.79], [4.51, 4.52, 15.75], [3.01, 1.91, 15.8], [12.03, 7.14, 15.78], [10.52, 4.53, 15.84], [9.03, 1.91, 15.83], [4.49, 0.96, 18.29], [7.48, 6.16, 18.33], [6.0, 3.58, 18.34], [1.49, 0.96, 18.31], [4.48, 6.18, 18.31], [2.98, 3.57, 18.3], [7.51, 0.96, 18.33], [10.49, 6.19, 18.3], [8.98, 3.57, 18.35], [10.48, 3.39, 11.32]]}, "notes_on_the_results": {"doubts": ["For S in place of Si, with one Si vacancy, at the interface: at its highest point in either direction the two sides have sheared by 0.6 Å, which one defect couldn't do to a wide interface, so that barrier may depend on the cell's width."]}, "run_times": ["search for forms and paths on the learned potential PET-MAD, 2 runs (143 atoms): 488 to 1,846 s each on 16 vCPUs (AMD EPYC).", "r²SCAN relaxations of forms, paths and saddles in the DFT code, 12 runs (143 atoms): 12 to 213 s each on one H100.", "force constants on the learned potential PET-MAD, from which DFT's optimiser starts, 10 runs (143 atoms): 45 to 574 s each on 8 vCPUs (AMD EPYC, Intel Xeon).", "search for forms and paths on the learned potential PET-MAD, 15 runs (80 to 143 atoms): 3 to 336 s each on 8 vCPUs (AMD EPYC, Intel Xeon).", "r²SCAN single point, with a search for lower electronic states, in the DFT code, 9 runs (143 to 432 atoms): 31 to 69 s each on one H100.", "PBEsol stresses of the perfect crystal, for its lattice, in the DFT code (3 atoms): 20 s on 16 vCPUs (AMD EPYC).", "PBEsol single point, with a search for lower electronic states, in the DFT code, 4 runs (143 to 432 atoms): 18 to 35 s each on one H100.", "RPBE stresses of the perfect crystal, for its lattice, in the DFT code (3 atoms): 19 s on 16 vCPUs (AMD EPYC).", "RPBE single point, with a search for lower electronic states, in the DFT code, 4 runs (143 to 432 atoms): 19 to 32 s each on one H100.", "r²SCAN single point, with a search for lower electronic states, in the DFT code (144 atoms): 37 s on one H200.", "PBEsol single point, with a search for lower electronic states, in the DFT code (144 atoms): 16 s on one H200.", "RPBE single point, with a search for lower electronic states, in the DFT code (144 atoms): 18 s on one H200.", "r²SCAN relaxations of forms, paths and saddles in the DFT code, 4 runs (80 atoms): 75 to 953 s each on 8 vCPUs (Intel Xeon).", "r²SCAN single point, with a search for lower electronic states, in the DFT code, 7 runs (80 to 81 atoms): 231 to 630 s each on 8 vCPUs (AMD EPYC, AMD EPYC 9755, Intel Xeon).", "PBEsol single point, with a search for lower electronic states, in the DFT code, 6 runs (80 to 81 atoms): 78 to 184 s each on 8 vCPUs (AMD EPYC, AMD EPYC 9755, Intel Xeon).", "RPBE single point, with a search for lower electronic states, in the DFT code, 6 runs (80 to 81 atoms): 89 to 194 s each on 8 vCPUs (AMD EPYC, AMD EPYC 9755).", "r²SCAN relaxation (80 atoms): 58 s on 8 vCPUs (AMD EPYC).", "rev-vdW-DF2 stresses of the perfect crystal, for its lattice, in the DFT code (3 atoms): 36 s on 16 vCPUs (Intel Xeon).", "rev-vdW-DF2 single point, with a search for lower electronic states, in the DFT code, 2 runs (80 to 81 atoms): 112 to 144 s each on 8 vCPUs (AMD EPYC, Intel Xeon).", "r²SCAN relaxation (431 atoms): 15 s on one H100.", "rev-vdW-DF2 single point, with a search for lower electronic states, in the DFT code, 2 runs (431 to 432 atoms): 26 to 34 s each on one H100."]}